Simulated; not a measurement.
{"formula": "NiPd", "space_group": "Pmma", "property": "magnetocrystalline anisotropy and orbital moments", "method": {"name": "r²SCAN with spin–orbit coupling, in the projected form, by second variation, summed by tetrahedra, without the spins' canting", "program": "dft", "known_error": "On 20 ferromagnetic metals in our tests, given their measured structures and orders, it had the measured easy direction for 16 and the anisotropy constant within a factor of two for 10, but another order can reverse its sign. r²SCAN has no unique form for spins that can tilt. On 60 random magnets with small cells, in the DFT code but with smearing, older PAW data and coarser k-meshes, the spin–orbit part in its multicollinear form, which we trust less, differed from the projected form's by a median of 21%, and had the other sign for 6."}, "notes": ["The anisotropy is for 0 K, and includes the dipolar energy. We haven't tested the orbital moments against measurements.", "An element's sites are numbered as they come in the structure.", "The remaining notes are on the crystal's structure and ground state.", "r²SCAN can give a metal moments that are too large, or that the real one lacks, and can choose the wrong order."], "caution": "Some of these results are doubtful; see the notes after them.", "values": {"anisotropy_constant_MJ_per_m3": 0.042, "anisotropy_energy_meV_per_magnetic_atom": 0.0068, "easy_axis": "a", "hard_axis": "b", "direction_is_clear_of_the_k_point_error": false, "spin_magnetisation_T": 0.56, "orbital_moments_μB": {"spins along a": {"Ni1": 0.073, "Ni2": 0.075, "Pd1": 0.025, "Pd2": 0.026}, "spins along c": {"Ni1": 0.081, "Ni2": 0.073, "Pd1": 0.023, "Pd2": 0.03}}}, "structure": {"cell": {"a": 12.87, "b": 2.704, "c": 4.489}, "sites": [["Ni", "2e", 0.25, 0, 0.0348], ["Ni", "4i", 0.0845, 0, 0.6893], ["Pd", "2f", 0.25, 0.5, 0.5504], ["Pd", "4j", 0.0818, 0.5, 0.1904]], "relaxed_in": "r²SCAN", "starting_structure": "a calculated one from the Alexandria database"}, "ground_state": {"method": "r²SCAN", "program": "dft", "energy_above_hull_meV_per_atom": 44, "magnetic_order": "ferromagnetic"}, "notes_on_the_results": {"notes": ["Spin–orbit coupling is added to the collinear state by second variation. In r²SCAN the spin moments within atomic spheres are Ni1 1.03, Ni2 1.05, Pd1 0.33, Pd2 0.29 μB. The magnetic atoms are taken to be those of Ni1 and Ni2.", "The easiest direction comes out as a. Spins along c cost 0.0068 meV per magnetic atom more, and along b, the hardest, 0.0722. The barrier between the first two is K = 0.042 MJ/m³, to within about 0.035 from the k-points and how they are summed. K is too near its error, so which direction is easier isn't settled.", "In meV per magnetic atom, the energy along c less that along a is made of −0.0029 from spin–orbit coupling in second variation with smearing, +0.0089 from removing the smearing and +0.0009 from the dipolar fields between the atoms (without a sample's shape). Half the change in each element's spin–orbit energy is Ni −0.0245, Pd +0.0240. That splits what two elements cause together equally between them, and would add up to the first part if second order were exact. The shares leave out what removing the smearing adds, so they are at best a rough guide to which element causes the anisotropy.", "Orbital moments are means over a site's atoms, projected on orthogonalised (Löwdin) atomic orbitals, in second variation, and positive where parallel to the atom's spin.", "The anisotropy field 2|K|/M would be 0.188 T and the hardness 0.41, but no field, magnetic hardness or energy product is given as a value, since K's sign isn't settled.", "The elements' parts nearly cancel, so second variation may be far off a self-consistent result.", "The dipolar part is summed over the spin density of the run without spin–orbit coupling. It leaves out each atom's field on itself, taking an atom to be all the points that lie nearest to it.", "In its projected form, r²SCAN sees the spin density only along the direction that is being tested, so a tilt of the spins away from that direction has no exchange field. Symmetry lets the spins cant when they lie along some of these directions. The projected form leaves out the energy of that canting, which can exceed the whole anisotropy, and reverse its sign.", "The finest k-mesh has 7,938 points. The directions' energies are summed on it by tetrahedra, which have no smearing but converge more slowly with the k-mesh. The density, the spin and orbital moments and the elements' shares have a Gaussian smearing of 0.1 eV. The PAW data and the cutoff, of 528 eV, are the defaults of the DFT code."]}, "run_times": {"this_property": ["r²SCAN single point (12 atoms, 294 k-points, spin-polarised): 69 s on 8 vCPUs (Intel Xeon).", "NumPy and SciPy, dipolar sum over the spin density: 9 s on 8 vCPUs (Intel Xeon).", "r²SCAN single point with force-theorem magnetic anisotropy, continued from the converged state, 2 runs (12 atoms, 294 k-points, spin-polarised): 9.6 min (2,352-point k-mesh for the non-self-consistent bands) and 17 min (7,938-point k-mesh for the non-self-consistent bands) on 8 vCPUs (Intel Xeon).", "Together these used 3.7 vCPU-hours."]}}